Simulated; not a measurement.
{"formula": "Cu5As2", "space_group": "Ibam", "property": "electric field gradients and quadrupole couplings", "method": {"name": "r²SCAN", "program": "dft", "known_error": "In our tests on 74 crystals, 83 quadrupole couplings of various elements lay typically 10% from the measured ones, and within 25% four times in five, though small ones can be far off."}, "notes": ["The gradients are for atoms at rest. Vzz is the tensor's principal value of largest size. A coupling is the size of eQVzz/h, for the isotope's tabulated quadrupole moment Q (Stone, IAEA, INDC(NDS)-0833, 2021). A site's number counts its element's sites in the structure's order."], "caution": "Some of these results are doubtful; see the notes after them.", "structure": {"cell": {"a": 5.937, "b": 11.457, "c": 5.531}, "sites": [["Cu", "4a", 0, 0, 0.25], ["Cu", "8g", 0, 0.2303, 0.25], ["Cu", "8j", 0.1909, 0.3961, 0], ["As", "8j", 0.2242, 0.6172, 0]], "relaxed_in": "r²SCAN", "starting_structure": "a measured one from the Crystallography Open Database"}, "values": {"sites": {"Cu1": {"Vzz_1e21_V_per_m2": 0.48, "asymmetry": 0.8, "Vzz_axis": "along c (towards a neighbouring Cu)", "isotope": "63Cu", "quadrupole_coupling_size_MHz": 2.57, "highest_NQR_line_MHz": 1.42}, "Cu2": {"Vzz_1e21_V_per_m2": 0.95, "asymmetry": 0.06, "Vzz_axis": "at 82° to its shortest bond (to As)", "isotope": "63Cu", "quadrupole_coupling_size_MHz": 5.04, "highest_NQR_line_MHz": 2.52}, "Cu3": {"Vzz_1e21_V_per_m2": 1.25, "asymmetry": 0.81, "Vzz_axis": "at 52° to its shortest bond (to As)", "isotope": "63Cu", "quadrupole_coupling_size_MHz": 6.66, "highest_NQR_line_MHz": 3.67}, "As": {"Vzz_1e21_V_per_m2": -4.07, "asymmetry": 0.51, "isotope": "75As", "quadrupole_coupling_size_MHz": 30.6, "highest_NQR_line_MHz": 16.0}}}, "ground_state": {"method": "r²SCAN", "program": "dft", "energy_above_hull_meV_per_atom": 52, "magnetic_order": "none"}, "notes_on_the_results": {"notes": ["By Löwdin's projections, Cu1's d orbitals hold 9.77 electrons, and dxy + dx²−y² − (dxz + dyz)/2 − dz² is −0.01, with z along the axis of Vzz; Cu2's d orbitals hold 9.77 electrons, and dxy + dx²−y² − (dxz + dyz)/2 − dz² is −0.03, with z along the axis of Vzz; Cu3's d orbitals hold 9.79 electrons, and dxy + dx²−y² − (dxz + dyz)/2 − dz² is 0.00, with z along the axis of Vzz. These counts move charge from anions to cations, so they compare only between sites with like neighbours, and to about 0.03 electron. A positive imbalance makes Vzz more positive, but uneven p orbitals, which aren't counted, often outweigh it.", "At As, a coarser mesh of k-points may change the gradient by up to a quarter, or by 0.04 × 10²¹ V/m² where it is small.", "Where the asymmetry is near 1, Vzz's sign and axis say little."]}, "run_times": {"this_property": ["r²SCAN single point with electric field gradients, 2 runs (14 atoms): 16 s (576 k-points) and 35 s (1,024 k-points) on 16 vCPUs.", "r²SCAN single point (14 atoms, 576 k-points): 25 s on 16 vCPUs (Intel Xeon).", "Together these used 20 vCPU-minutes."]}}